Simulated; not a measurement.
{"formula": "Co2SnAs", "space_group": "P2_1/c", "property": "electric field gradients and quadrupole couplings", "method": {"name": "r²SCAN", "program": "dft", "known_error": "In our tests on 74 crystals, none a known magnet or with a U, 83 quadrupole couplings lay typically 10% from the measured ones, but small ones can be far off, and in four salts with nearly degenerate d orbitals Fe's Mössbauer splittings were mostly 1.6 to 3 times too large."}, "notes": ["The gradients are for atoms at rest. Vzz is the tensor's principal value of largest size. A coupling is the size of eQVzz/h, for the isotope's tabulated quadrupole moment Q (Stone, IAEA, INDC(NDS)-0833, 2021). A site's number counts its element's sites in the structure's order.", "Spin–orbit coupling is left out, which can move the gradients at and beside Sn. In our tests it moved some heavy elements' by next to nothing, and Bi's in Bi₂Se₃ by over half.", "The gradients are those of the magnetic state, whose order, uneven filling of the orbitals or slight distortion can give a site a gradient or an asymmetry that the structure's symmetry forbids. Where it makes a site's atoms differ, the largest is given. An NQR line leaves out the hyperfine field of that order, which would split it.", "The remaining notes are on the crystal's structure and ground state.", "r²SCAN puts the magnetic metals Cr, Fe and Co too low in energy beside many of their compounds, so one that has been made can seem unstable, most of all where that element is among its competing phases. r²SCAN puts grey tin, the reference for Sn, about 0.1 eV per atom too far below white tin, the metal (against the real difference in Mehl et al., arXiv:2010.07168). So a metal's formation energy can be about 0.1 eV too high for each Sn atom, as our fit to measured intermetallics also finds, with a wide scatter. That changes its energy above the hull only where elemental Sn is a competing phase."], "caution": "Some of these results are doubtful; see the notes after them.", "values": {"sites": {"Co1": {"Vzz_1e21_V_per_m2": -0.97, "asymmetry": 0.91, "isotope": "59Co", "quadrupole_coupling_size_MHz": 9.82, "highest_NQR_line_MHz": 1.92}, "Co2": {"Vzz_1e21_V_per_m2": -2.15, "asymmetry": 0.54, "isotope": "59Co", "quadrupole_coupling_size_MHz": 21.9, "highest_NQR_line_MHz": 4.54}, "Sn": {"Vzz_1e21_V_per_m2": -10.5, "asymmetry": 0.79}, "As": {"Vzz_1e21_V_per_m2": -9.98, "asymmetry": 0.17, "Vzz_axis": "at 23° to its shortest bond (to Co)", "isotope": "75As", "quadrupole_coupling_size_MHz": 75.1, "highest_NQR_line_MHz": 37.7}}}, "structure": {"cell": {"a": 7.089, "b": 6.19, "c": 5.328, "beta": 90.19}, "sites": [["Co", "4e", 0.0919, 0.2052, 0.4972], ["Co", "4e", 0.3295, 0.7191, 0.0036], ["Sn", "4e", 0.3829, 0.1002, 0.2193], ["As", "4e", 0.1224, 0.5622, 0.2989]], "relaxed_in": "r²SCAN", "starting_structure": "a calculated one from the Alexandria database"}, "ground_state": {"method": "r²SCAN", "program": "dft", "energy_above_hull_meV_per_atom": 27, "magnetic_order": "antiferromagnetic"}, "notes_on_the_results": {"notes": ["By Löwdin's projections, As's p orbital along the axis of Vzz holds 1.28 electrons, and the two across it 1.18 each on average. These counts move charge from anions to cations, so they compare only between sites with like neighbours, and to about 0.03 electron. In our tests an imbalance of under 0.2 electron followed the gradient poorly.", "At Co1, Co2 and Sn, a coarser mesh of k-points may change the gradient by up to a quarter, or by 0.04 × 10²¹ V/m² where it is small.", "Where the asymmetry is near 1, Vzz's sign and axis say little.", "The remaining notes are on the crystal's structure and ground state.", "DFT often gives a metal weak moments that the real one lacks, so this one's may not be real.", "The ground state's bands, in r²SCAN, touch or overlap only slightly, and that functional can close a real gap."]}, "run_times": {"this_property": ["r²SCAN single point with electric field gradients, 2 runs (16 atoms, spin-polarised): 14 min (420 k-points) and 20 min (840 k-points) on 16 vCPUs (Intel Xeon).", "r²SCAN single point (16 atoms, 420 k-points, spin-polarised): 8.3 min on 16 vCPUs (Intel Xeon).", "Together these used 11 vCPU-hours."]}}